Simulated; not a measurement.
{"series": "added Br (1/4 for each (1×1) cell), on bare close-packed faces of the class: metal", "what_changes": "the material, and with it the slab's cell and thickness", "about": "These values are gathered from the members' own records, and the series may have further members that aren't given here. A pair of members is compared in the methods that have both. The methods disagree on it if two put it in opposite orders, each by more than any stated margin, and it's otherwise too close to tell if one is within that margin. Signs are counted likewise. A percentage is null where the mean size is within the margin. Agreement between methods doesn't show that they're right.", "quantities": [{"quantity": "the mean energy of 1/2 Br₂(g) → Br(surface), in eV", "methods_and_checks": ["r²SCAN+rVV10, on the lowest structures that a search on learned potentials and DFT's relaxations found. A mean or a change counts from the starting surface. RPBE and rev-vdW-DF2 are single points on the r²SCAN+rVV10 structures and lattice, and of those only rev-vdW-DF2 has dispersion. The cell keeps the untreated lattice, so a modified layer can be strained. Energies have no zero-point, thermal or spin–orbit terms, and none is a barrier. Against measurements, r²SCAN+rVV10 overbound atoms on metals by a mean 12% of their bonds (28% for halogens), where RPBE erred by 5%, and its shifts of levels were off by 38%. Both missed our marks."], "members": [{"member": "bare Ag(111), at 3.5 per nm²", "note": "The added atoms lie on the surface, and break none of its back bonds.", "r²SCAN+rVV10": -1.97, "RPBE": -1.17, "rev-vdW-DF2": -1.62}, {"member": "bare Al(111), at 3.6 per nm²", "note": "The added atoms lie on the surface, and break none of its back bonds.", "r²SCAN+rVV10": -1.86, "RPBE": -1.46, "rev-vdW-DF2": -1.77}, {"member": "bare Cu(111), at 4.6 per nm²", "note": "The added atoms lie on the surface, and break none of its back bonds.", "r²SCAN+rVV10": -2.21, "RPBE": -1.35, "rev-vdW-DF2": -1.84}, {"member": "bare Ir(111), at 3.9 per nm²", "note": "The added atoms lie on the surface, and break none of its back bonds.", "r²SCAN+rVV10": -2.02, "RPBE": -1.16, "rev-vdW-DF2": -1.73}, {"member": "bare Pd(111), at 3.8 per nm²", "note": "The added atoms lie on the surface, and break none of its back bonds. Its own record lists a doubt.", "r²SCAN+rVV10": -2.13, "RPBE": -1.27, "rev-vdW-DF2": -1.84}, {"member": "bare Pt(111), at 3.7 per nm²", "note": "The added atoms lie on the surface, and break none of its back bonds. Its own record lists a doubt.", "r²SCAN+rVV10": -1.68, "RPBE": -0.85, "rev-vdW-DF2": -1.45}, {"member": "bare Rh(111), at 4.0 per nm²", "note": "The added atoms lie on the surface, and break none of its back bonds. Its own record lists a doubt.", "r²SCAN+rVV10": -2.41, "RPBE": -1.55, "rev-vdW-DF2": -2.11}, {"member": "bare Ru(0001), at 4.0 per nm²", "note": "The added atoms lie on the surface, and break none of its back bonds.", "r²SCAN+rVV10": -2.79, "RPBE": -1.94, "rev-vdW-DF2": -2.5}], "agreement": {"margin": 0.03, "all methods": {"on_each_member's_sign": {"agree": 8, "disagree": 0}, "on_each_pair's_order": {"agree": 22, "disagree": 4, "too_close_to_tell": 2}}, "RPBE against r²SCAN+rVV10": {"on_each_member's_sign": {"agree": 8, "disagree": 0}, "on_each_pair's_order": {"agree": 23, "disagree": 4, "too_close_to_tell": 1}, "mean_difference": 0.79, "mean_absolute_difference_as_percent_of_the_mean_size": 37.0, "mean_absolute_difference_in_changes_between_members_as_percent_of_their_mean_size": 31.9}, "rev-vdW-DF2 against r²SCAN+rVV10": {"on_each_member's_sign": {"agree": 8, "disagree": 0}, "on_each_pair's_order": {"agree": 25, "disagree": 2, "too_close_to_tell": 1}, "mean_difference": 0.276, "mean_absolute_difference_as_percent_of_the_mean_size": 12.9, "mean_absolute_difference_in_changes_between_members_as_percent_of_their_mean_size": 22.8}}}, {"quantity": "the change of the work function, in eV", "methods_and_checks": ["r²SCAN+rVV10, on the lowest structures that a search on learned potentials and DFT's relaxations found. A mean or a change counts from the starting surface. RPBE and rev-vdW-DF2 are single points on the r²SCAN+rVV10 structures and lattice, and of those only rev-vdW-DF2 has dispersion. The cell keeps the untreated lattice, so a modified layer can be strained. Energies have no zero-point, thermal or spin–orbit terms, and none is a barrier. Against measurements, r²SCAN+rVV10 overbound atoms on metals by a mean 12% of their bonds (28% for halogens), where RPBE erred by 5%, and its shifts of levels were off by 38%. Both missed our marks."], "members": [{"member": "bare Ag(111), at 3.5 per nm²", "r²SCAN+rVV10": 0.82, "RPBE": 0.83, "rev-vdW-DF2": 0.69}, {"member": "bare Al(111), at 3.6 per nm²", "r²SCAN+rVV10": 1.38, "RPBE": 1.34, "rev-vdW-DF2": 1.35}, {"member": "bare Cu(111), at 4.6 per nm²", "r²SCAN+rVV10": 0.1, "RPBE": 0.13, "rev-vdW-DF2": 0.06}, {"member": "bare Ir(111), at 3.9 per nm²", "r²SCAN+rVV10": -0.97, "RPBE": -0.94, "rev-vdW-DF2": -1.03}, {"member": "bare Pd(111), at 3.8 per nm²", "note": "Its own record lists a doubt.", "r²SCAN+rVV10": 0.04, "RPBE": -0.01, "rev-vdW-DF2": -0.18}, {"member": "bare Pt(111), at 3.7 per nm²", "note": "Its own record lists a doubt.", "r²SCAN+rVV10": -0.73, "RPBE": -0.72, "rev-vdW-DF2": -0.83}, {"member": "bare Rh(111), at 4.0 per nm²", "note": "Its own record lists a doubt.", "r²SCAN+rVV10": -0.4, "RPBE": -0.42, "rev-vdW-DF2": -0.56}, {"member": "bare Ru(0001), at 4.0 per nm²", "r²SCAN+rVV10": -0.38, "RPBE": -0.37, "rev-vdW-DF2": -0.48}], "agreement": {"margin": 0.03, "all methods": {"on_each_member's_sign": {"agree": 7, "disagree": 1}, "on_each_pair's_order": {"agree": 27, "disagree": 0, "too_close_to_tell": 1}}, "RPBE against r²SCAN+rVV10": {"on_each_member's_sign": {"agree": 7, "disagree": 0, "too_close_to_tell": 1}, "on_each_pair's_order": {"agree": 27, "disagree": 0, "too_close_to_tell": 1}, "mean_difference": -0.0025, "mean_absolute_difference_as_percent_of_the_mean_size": 4.1, "mean_absolute_difference_in_changes_between_members_as_percent_of_their_mean_size": 3.8}, "rev-vdW-DF2 against r²SCAN+rVV10": {"on_each_member's_sign": {"agree": 7, "disagree": 1}, "on_each_pair's_order": {"agree": 27, "disagree": 0, "too_close_to_tell": 1}, "mean_difference": -0.105, "mean_absolute_difference_as_percent_of_the_mean_size": 17.4, "mean_absolute_difference_in_changes_between_members_as_percent_of_their_mean_size": 8.2}}}]}